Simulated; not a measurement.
{"formula": "Ti2MnFe", "space_group": "P4/mmm", "property": "magnetocrystalline anisotropy and orbital moments", "method": {"name": "r²SCAN with spin–orbit coupling, in the projected form, by second variation, summed by tetrahedra, without the spins' canting", "program": "dft", "known_error": "On 20 ferromagnetic metals in our tests, given their measured structures and orders, it had the measured easy direction for 16 and the anisotropy constant within a factor of two for 10, but another order can reverse its sign. r²SCAN has no unique form for spins that can tilt. On 60 random magnets with small cells, in the DFT code but with smearing, older PAW data and coarser k-meshes, the spin–orbit part in its multicollinear form, which we trust less, differed from the projected form's by a median of 21%, and had the other sign for 6."}, "notes": ["The anisotropy is for 0 K, and includes the dipolar energy. We haven't tested the orbital moments against measurements.", "The remaining notes are on the crystal's structure and ground state.", "r²SCAN puts the magnetic metals Cr, Fe and Co too low in energy beside many of their compounds, so one that has been made can seem unstable, most of all where that element is among its competing phases.", "r²SCAN can give a metal moments that are too large, or that the real one lacks, and can choose the wrong order."], "caution": "The crystal's structure or ground state is in some doubt; see the notes after the results.", "values": {"anisotropy_constant_MJ_per_m3": 0.053, "anisotropy_energy_meV_per_magnetic_atom": 0.0086, "easy_axis": "c", "direction_is_clear_of_the_k_point_error": true, "spin_magnetisation_T": 0.16, "orbital_moments_μB": {"spins along c": {"Ti": -0.012, "Mn": 0.02, "Fe": 0.026}, "spins along a": {"Ti": -0.01, "Mn": 0.019, "Fe": 0.024}}}, "structure": {"cell": {"a": 4.197, "c": 2.959}, "sites": [["Ti", "2e", 0, 0.5, 0.5], ["Mn", "1a", 0, 0, 0], ["Fe", "1c", 0.5, 0.5, 0]], "relaxed_in": "r²SCAN", "starting_structure": "a calculated one from the Open Quantum Materials Database"}, "ground_state": {"method": "r²SCAN", "program": "dft", "energy_above_hull_meV_per_atom": 18, "magnetic_order": "ferrimagnetic", "kind_of_order_is_decided_in_this_method": false}, "notes_on_the_results": {"notes": ["Spin–orbit coupling is added to the collinear state by second variation. In r²SCAN the spin moments within atomic spheres are Ti −0.54, Mn 1.30, Fe 0.93 μB. The magnetic atoms are taken to be those of Mn and Fe.", "The easy axis is c. Spins at right angles to it, along a, cost 0.0086 meV per magnetic atom more, so K = 0.053 MJ/m³, to within about 0.019 from the k-points and how they are summed.", "In meV per magnetic atom, the energy along a less that along c is made of +0.0109 from spin–orbit coupling in second variation with smearing, −0.0030 from removing the smearing and +0.0007 from the dipolar fields between the atoms (without a sample's shape). Half the change in each element's spin–orbit energy is Ti +0.0030, Mn +0.0051, Fe +0.0031. That splits what two elements cause together equally between them, and would add up to the first part if second order were exact.", "Orbital moments are means over a site's atoms, projected on orthogonalised (Löwdin) atomic orbitals, in second variation, and positive where parallel to the atom's spin.", "The anisotropy field 2|K|/M would be 0.85 T and the hardness 1.65, but no field, magnetic hardness or energy product is given as a value where μ₀M is under 0.2 T.", "The dipolar part is summed over the spin density of the run without spin–orbit coupling. It leaves out each atom's field on itself, taking an atom to be all the points that lie nearest to it. With touching spheres as the atoms, it would be +0.0008 meV per magnetic atom, in place of +0.0007.", "In its projected form, r²SCAN sees the spin density only along the direction that is being tested, so a tilt of the spins away from that direction has no exchange field. Symmetry lets the spins cant when they lie along some of these directions. The projected form leaves out the energy of that canting, which can exceed the whole anisotropy, and reverse its sign.", "The finest k-mesh has 8,424 points. The directions' energies are summed on it by tetrahedra, which have no smearing but converge more slowly with the k-mesh. The density, the spin and orbital moments and the elements' shares have a Gaussian smearing of 0.1 eV. The PAW data and the cutoff, of 561 eV, are the defaults of the DFT code.", "The remaining notes are on the crystal's structure and ground state.", "The magnetic order is undecided, since the lowest states are too close to rank with confidence."]}, "run_times": {"this_property": ["r²SCAN single point (4 atoms, 1,053 k-points, spin-polarised): 14 s on 4 vCPUs (Intel Xeon).", "NumPy and SciPy, dipolar sum over the spin density: 1 s on 4 vCPUs (Intel Xeon).", "r²SCAN single point with force-theorem magnetic anisotropy, continued from the converged state (4 atoms, 1,053 k-points, 8,424-point k-mesh for the non-self-consistent bands, spin-polarised): 83 s on 4 vCPUs (Intel Xeon).", "Together these used 6.5 vCPU-minutes."]}}